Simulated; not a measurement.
{"series": "Ions by the loss of X from B(NH2)2X, in the gas", "what_changes": "the ligand X", "about": "These values are gathered from the members' own records, and the series may have further members that aren't given here. A pair of members is compared in the methods that have both. The methods disagree on it if two put it in opposite orders, each by more than any stated margin, and it's otherwise too close to tell if one is within that margin. Signs are counted likewise. A percentage is null where the mean size is within the margin. Agreement between methods doesn't show that they're right.", "quantities": [{"quantity": "the threshold at 0 K of dissociative attachment, with the electron on what is lost, in eV", "methods_and_checks": ["A threshold is the least energy that an electron has to bring for the parts at rest, with no barrier or resonance calculated, and a negative one means that the step gives out energy. Single points in PySCF, in a triple-zeta basis with diffuse functions (quadruple zeta for CCSD(T)), on ωB97X-D3(BJ) structures, with a shared spin–orbit shift and, unless the value is vertical, zero-point energy. A member may never have been made. Each ion has the lowest form that any start reached. Other isomers weren't searched for, and may lie lower. Thresholds of attachment aren't checked against measurements."], "members": [{"member": "e⁻ + BH(NH2)2 → B(NH2)2 + H⁻ (X = H)", "ωB97M-V": 3.85, "PBE0-D3(BJ)": 3.78, "r²SCAN-D4": 3.65, "B2GP-PLYP-D3(BJ)": 3.99, "CCSD(T)": 3.85}, {"member": "e⁻ + BMe(NH2)2 → B(NH2)2 + CH3⁻ (X = Me)", "ωB97M-V": 4.5, "PBE0-D3(BJ)": 4.41, "r²SCAN-D4": 4.23, "B2GP-PLYP-D3(BJ)": 4.43, "CCSD(T)": 4.4}, {"member": "e⁻ + BF(NH2)2 → B(NH2)2 + F⁻ (X = F)", "ωB97M-V": 3.94, "PBE0-D3(BJ)": 3.79, "r²SCAN-D4": 3.74, "B2GP-PLYP-D3(BJ)": 3.81, "CCSD(T)": 3.88}, {"member": "e⁻ + BCl(NH2)2 → B(NH2)2 + Cl⁻ (X = Cl)", "ωB97M-V": 1.81, "PBE0-D3(BJ)": 1.7, "r²SCAN-D4": 1.59, "B2GP-PLYP-D3(BJ)": 1.73, "CCSD(T)": 1.76}, {"member": "e⁻ + B(NH2)3 → B(NH2)2 + NH2⁻ (X = NH2, amido)", "ωB97M-V": 4.75, "PBE0-D3(BJ)": 4.65, "r²SCAN-D4": 4.48, "B2GP-PLYP-D3(BJ)": 4.64, "CCSD(T)": 4.61}], "agreement": {"margin": 0.05, "all methods": {"on_each_member's_sign": {"agree": 5, "disagree": 0}, "on_each_pair's_order": {"agree": 9, "disagree": 1}}, "PBE0-D3(BJ) against ωB97M-V": {"on_each_member's_sign": {"agree": 5, "disagree": 0}, "on_each_pair's_order": {"agree": 9, "disagree": 0, "too_close_to_tell": 1}, "mean_difference": -0.104, "mean_absolute_difference_as_percent_of_the_mean_size": 2.8, "mean_absolute_difference_in_changes_between_members_as_percent_of_their_mean_size": 2.8}, "r²SCAN-D4 against ωB97M-V": {"on_each_member's_sign": {"agree": 5, "disagree": 0}, "on_each_pair's_order": {"agree": 10, "disagree": 0}, "mean_difference": -0.232, "mean_absolute_difference_as_percent_of_the_mean_size": 6.2, "mean_absolute_difference_in_changes_between_members_as_percent_of_their_mean_size": 3.2}, "B2GP-PLYP-D3(BJ) against ωB97M-V": {"on_each_member's_sign": {"agree": 5, "disagree": 0}, "on_each_pair's_order": {"agree": 9, "disagree": 1}, "mean_difference": -0.05, "mean_absolute_difference_as_percent_of_the_mean_size": 2.8, "mean_absolute_difference_in_changes_between_members_as_percent_of_their_mean_size": 8.9}, "CCSD(T) against ωB97M-V": {"on_each_member's_sign": {"agree": 5, "disagree": 0}, "on_each_pair's_order": {"agree": 9, "disagree": 0, "too_close_to_tell": 1}, "mean_difference": -0.07, "mean_absolute_difference_as_percent_of_the_mean_size": 1.9, "mean_absolute_difference_in_changes_between_members_as_percent_of_their_mean_size": 5.1}}}, {"quantity": "the threshold at 0 K of dissociative ionisation, in eV", "methods_and_checks": ["A threshold is the least energy that an electron has to bring for the parts at rest, with no barrier or resonance calculated, and a negative one means that the step gives out energy. Single points in PySCF, in a triple-zeta basis with diffuse functions (quadruple zeta for CCSD(T)), on ωB97X-D3(BJ) structures, with a shared spin–orbit shift and, unless the value is vertical, zero-point energy. A member may never have been made. Each ion has the lowest form that any start reached. Other isomers weren't searched for, and may lie lower. The check that follows covers only the members that are marked as within it. On 16 measured thresholds of dissociative ionisation (of halomethanes, three hydrides and three carbonyls), ωB97M-V is off by a mean of 0.25 eV (2.1%), which passes the limit of 3% that was set beforehand, as do its trends."], "members": [{"member": "e⁻ + BH(NH2)2 → B(NH2)2⁺ + H + 2 e⁻ (X = H)", "ωB97M-V": 10.27, "PBE0-D3(BJ)": 10.26, "r²SCAN-D4": 10.28, "B2GP-PLYP-D3(BJ)": 10.27, "CCSD(T)": 10.4}, {"member": "e⁻ + BMe(NH2)2 → B(NH2)2⁺ + CH3 + 2 e⁻ (X = Me)", "ωB97M-V": 10.2, "PBE0-D3(BJ)": 10.22, "r²SCAN-D4": 10.06, "B2GP-PLYP-D3(BJ)": 10.16, "CCSD(T)": 10.28}, {"member": "e⁻ + BF(NH2)2 → B(NH2)2⁺ + F + 2 e⁻ (X = F)", "ωB97M-V": 12.92, "PBE0-D3(BJ)": 12.9, "r²SCAN-D4": 12.98, "B2GP-PLYP-D3(BJ)": 12.94, "CCSD(T)": 13.05}, {"member": "e⁻ + BCl(NH2)2 → B(NH2)2⁺ + Cl + 2 e⁻ (X = Cl)", "ωB97M-V": 11.04, "PBE0-D3(BJ)": 11.11, "r²SCAN-D4": 11.12, "B2GP-PLYP-D3(BJ)": 11.01, "CCSD(T)": 11.11}, {"member": "e⁻ + B(NH2)3 → B(NH2)2⁺ + NH2 + 2 e⁻ (X = NH2, amido)", "ωB97M-V": 11.07, "PBE0-D3(BJ)": 11.08, "r²SCAN-D4": 10.96, "B2GP-PLYP-D3(BJ)": 11.06, "CCSD(T)": 11.16}], "agreement": {"margin": 0.05, "all methods": {"on_each_member's_sign": {"agree": 5, "disagree": 0}, "on_each_pair's_order": {"agree": 8, "disagree": 0, "too_close_to_tell": 2}}, "PBE0-D3(BJ) against ωB97M-V": {"on_each_member's_sign": {"agree": 5, "disagree": 0}, "on_each_pair's_order": {"agree": 8, "disagree": 0, "too_close_to_tell": 2}, "mean_difference": 0.014, "mean_absolute_difference_as_percent_of_the_mean_size": 0.2, "mean_absolute_difference_in_changes_between_members_as_percent_of_their_mean_size": 3.4}, "r²SCAN-D4 against ωB97M-V": {"on_each_member's_sign": {"agree": 5, "disagree": 0}, "on_each_pair's_order": {"agree": 9, "disagree": 0, "too_close_to_tell": 1}, "mean_difference": -0.02, "mean_absolute_difference_as_percent_of_the_mean_size": 0.7, "mean_absolute_difference_in_changes_between_members_as_percent_of_their_mean_size": 9.8}, "B2GP-PLYP-D3(BJ) against ωB97M-V": {"on_each_member's_sign": {"agree": 5, "disagree": 0}, "on_each_pair's_order": {"agree": 9, "disagree": 0, "too_close_to_tell": 1}, "mean_difference": -0.012, "mean_absolute_difference_as_percent_of_the_mean_size": 0.2, "mean_absolute_difference_in_changes_between_members_as_percent_of_their_mean_size": 2.4}, "CCSD(T) against ωB97M-V": {"on_each_member's_sign": {"agree": 5, "disagree": 0}, "on_each_pair's_order": {"agree": 9, "disagree": 0, "too_close_to_tell": 1}, "mean_difference": 0.1, "mean_absolute_difference_as_percent_of_the_mean_size": 0.9, "mean_absolute_difference_in_changes_between_members_as_percent_of_their_mean_size": 2.7}}}, {"quantity": "the threshold at 0 K of dissociative attachment, with the electron on what remains, in eV", "methods_and_checks": ["A threshold is the least energy that an electron has to bring for the parts at rest, with no barrier or resonance calculated, and a negative one means that the step gives out energy. Single points in PySCF, in a triple-zeta basis with diffuse functions (quadruple zeta for CCSD(T)), on ωB97X-D3(BJ) structures, with a shared spin–orbit shift and, unless the value is vertical, zero-point energy. A member may never have been made. Each ion has the lowest form that any start reached. Other isomers weren't searched for, and may lie lower. Thresholds of attachment aren't checked against measurements."], "members": [{"member": "e⁻ + BH(NH2)2 → B(NH2)2⁻ + H (X = H)", "ωB97M-V": 4.56, "PBE0-D3(BJ)": 4.47, "r²SCAN-D4": 4.46, "B2GP-PLYP-D3(BJ)": 4.52, "CCSD(T)": 4.41}, {"member": "e⁻ + BMe(NH2)2 → B(NH2)2⁻ + CH3 (X = Me)", "ωB97M-V": 4.49, "PBE0-D3(BJ)": 4.44, "r²SCAN-D4": 4.24, "B2GP-PLYP-D3(BJ)": 4.41, "CCSD(T)": 4.3}, {"member": "e⁻ + BF(NH2)2 → B(NH2)2⁻ + F (X = F)", "ωB97M-V": 7.22, "PBE0-D3(BJ)": 7.11, "r²SCAN-D4": 7.15, "B2GP-PLYP-D3(BJ)": 7.19, "CCSD(T)": 7.07}, {"member": "e⁻ + BCl(NH2)2 → B(NH2)2⁻ + Cl (X = Cl)", "ωB97M-V": 5.34, "PBE0-D3(BJ)": 5.32, "r²SCAN-D4": 5.29, "B2GP-PLYP-D3(BJ)": 5.26, "CCSD(T)": 5.13}, {"member": "e⁻ + B(NH2)3 → B(NH2)2⁻ + NH2 (X = NH2, amido)", "ωB97M-V": 5.37, "PBE0-D3(BJ)": 5.29, "r²SCAN-D4": 5.14, "B2GP-PLYP-D3(BJ)": 5.31, "CCSD(T)": 5.17}], "agreement": {"margin": 0.05, "all methods": {"on_each_member's_sign": {"agree": 5, "disagree": 0}, "on_each_pair's_order": {"agree": 8, "disagree": 0, "too_close_to_tell": 2}}, "PBE0-D3(BJ) against ωB97M-V": {"on_each_member's_sign": {"agree": 5, "disagree": 0}, "on_each_pair's_order": {"agree": 8, "disagree": 0, "too_close_to_tell": 2}, "mean_difference": -0.07, "mean_absolute_difference_as_percent_of_the_mean_size": 1.3, "mean_absolute_difference_in_changes_between_members_as_percent_of_their_mean_size": 3.5}, "r²SCAN-D4 against ωB97M-V": {"on_each_member's_sign": {"agree": 5, "disagree": 0}, "on_each_pair's_order": {"agree": 9, "disagree": 0, "too_close_to_tell": 1}, "mean_difference": -0.14, "mean_absolute_difference_as_percent_of_the_mean_size": 2.6, "mean_absolute_difference_in_changes_between_members_as_percent_of_their_mean_size": 8.9}, "B2GP-PLYP-D3(BJ) against ωB97M-V": {"on_each_member's_sign": {"agree": 5, "disagree": 0}, "on_each_pair's_order": {"agree": 9, "disagree": 0, "too_close_to_tell": 1}, "mean_difference": -0.058, "mean_absolute_difference_as_percent_of_the_mean_size": 1.1, "mean_absolute_difference_in_changes_between_members_as_percent_of_their_mean_size": 2.2}, "CCSD(T) against ωB97M-V": {"on_each_member's_sign": {"agree": 5, "disagree": 0}, "on_each_pair's_order": {"agree": 9, "disagree": 0, "too_close_to_tell": 1}, "mean_difference": -0.18, "mean_absolute_difference_as_percent_of_the_mean_size": 3.3, "mean_absolute_difference_in_changes_between_members_as_percent_of_their_mean_size": 2.7}}}]}